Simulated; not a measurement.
{"property": "core-level binding energies and their shifts (XPS)", "surface": "bare Cu(111)", "species": "AlBr3 (aluminium tribromide), adsorbed whole. Its Al is bonded to 3 Cu of the surface; 1 of its Br is bonded to 3 Cu of the surface; 1 of its Br is bonded to 2 Cu of the surface.", "structure_from": "r²SCAN+rVV10 in our DFT code relaxed it, after a search with a learned potential. It's the lowest structure found in which the adsorbate stays whole, and its reactions, which may lead lower, weren't searched for. In that functional it lies at -2.00 eV from the clean slab and the free adsorbate.", "series": ["Core levels after adsorption of compounds of Al on bare Cu(111), changing the ligands", "Core levels after adsorption of the compounds MBr3 on bare Cu(111), changing the central atom M", "Core levels after adsorption of AlBr3 on the metals, nitrides and oxides that meet in selective deposition, changing the surface"], "slab": "The slab was cut from the bulk crystal, with 4 atomic layers. The lowest 2 are held at the bulk's places. Here its cell has 64 Cu, Al and 3 Br in all, on 0.88 nm², which makes 1.14 of the added species per nm².", "definition": "A binding energy is the energy that takes one electron out of that atom's core shell, with the other electrons relaxed and the nuclei held, as in the main line of an X-ray photoelectron spectrum (XPS). It counts from the Fermi level. For a shift from a gas, the clean face's work function is added. A shift is this line less the other, so that a positive one is a higher binding energy. Its initial-state part is the change in the depth of the shell's Kohn–Sham level without a hole, and its final-state part is the rest, which is negative where the hole is better screened. Satellites, multiplets and vibrations are left out.", "method": "Plane-wave PAW DFT in VASP 6.6.1, in r²SCAN, RPBE and PBEsol, all on that one structure, with a cutoff of 450 eV, real-space projectors, Gaussian smearing of 0.15 eV, a shifted 4×4 mesh, and the Coulomb kernel cut off across the vacuum. The PAW files are Cu, Al_GW and Br_GW. Each energy is the difference of two self-consistent total energies, with and without the hole (ΔSCF). The hole is spherical and has no spin, and the rest of the core is frozen. The runs have no spin. The electron goes to the Fermi level. Our own classical correction, for a charge and its mirror image with the calculated dipole, takes out the repulsion of the hole's periodic images. Charges are Bader's, from critic2, and count the hole's own. They're only a rough guide to a shift, since a hole makes its atom's basin swell, and the border between two atoms of one element moves easily. So a species' gain of Bader electrons overstates what the hole draws from the slab, most of all where its atom is bonded to the surface. A bond here is a distance within about 0.4 Å of the sum of two covalent radii.", "scale": "The calculation gives only differences, so each functional is made to match one measured line of each element, which no shift depends on: Al 2p3/2 at 72.7 eV from the Fermi level in aluminium (as given by Preobrajenski et al., 2021); Br 3d5/2 at 77.36 eV in HBr gas (as given by Beach, 1985); Cu 2p3/2 at 932.7 eV from the Fermi level in copper (as given by the X-Ray Data Booklet).", "known_errors": "Our lab check was on faces of metals, clean and with atoms or small molecules. r²SCAN missed 19 measured shifts of the substrate's own top atoms by 0.07 eV on average, or 20% of their mean size (RPBE by 0.06 eV and PBEsol by 0.06 eV), and by 0.1 at most, and had the right sign in 15 of the 15 of 0.2 eV or more. It missed 34 binding energies by 0.20 eV on average, or 0.05% (RPBE by 0.26 eV and PBEsol by 0.27 eV), and by 0.7 at most. In a change of those from one species or surface to another it missed by 0.29 eV, or 23% of the changes' mean size. That met our own marks. It had no case like this one, with such a species on this sort of substrate, so these values' errors may be larger. The scale of Al is set in a metallic crystal, and carries over to other materials less well. On such scales r²SCAN's binding energies of gases were off from measurements by -0.1 to +0.1 eV for Sn, -1.2 to -0.3 eV for Ti, -1.1 to -0.3 eV for Cr, +0.3 to +0.4 eV for Fe and +0.2 to +0.9 eV for Co (at most 0.3%), and no other element was tested. A distance between such a line and another element's has that error too, and shifts between like compounds should be surer. On the molecules by which we chose the PAW files, r²SCAN's shifts differed on average from those of all-electron PySCF, whose whole core relaxes, by 0.15 eV for Al (6%; 6 molecules; 0.09 eV in the final-state part alone), 0.08 eV for Br (3%; 4 molecules; 0.01 eV in the final-state part alone) and 0.09 eV for Cu (16%; 3 molecules; 0.10 eV in the final-state part alone). In tests on Al, Cu or Ru, a line moved by 0.02 eV on average and 0.07 at most with the holes twice as far apart, at the same coverage (6 holes, in PBEsol); by 0.01 eV on average and 0.02 at most with a finer k-mesh (6 holes, in PBEsol); by 0.04 eV on average and 0.14 at most with a cutoff of 600 eV and exact projectors (6 holes, in r²SCAN). At the top of a tall species the holes' distance moved one by 0.11 eV. No thicker slab of a metal was tested. No shift of a surface species from a free molecule was checked against measurements, and such a one also has the error of the face's vacuum level. The lines are for this coverage, and include the field of the species in the other cells. In three PBEsol tests outside metals, a quarter of the coverage moved a line by 0.14 to 0.37 eV, or 14 to 27% of the species' change to the vacuum level. A line also depends on its structure: bonds 0.02 Å shorter moved one molecule's Hf 4f by 0.22 eV.", "substrate": {"about": "Its own lines are of a hole in a supercell of 64 atoms of the bulk crystal, at the slab's calculated lattice. The scales' crystals have lattices of their own, so even a pure metal's line can differ a little from the one that sets its scale.", "binding_energy_eV": {"Cu 2p3/2": {"r²SCAN": 932.8, "RPBE": 932.81, "PBEsol": 932.81}}, "clean_face's_work_function_eV": {"r²SCAN": 4.85, "RPBE": 4.61, "PBEsol": 4.92}, "work_function_with_the_species_in_r²SCAN_eV": 5.2}, "lines": [{"line": "Al 2p3/2", "atom": "Al1", "which_is": "Al in AlBr3, bonded to 3 Br, and to 3 Cu of the surface", "atoms_like_it_with_itself": 1, "bond_lengths_ang": {"Br": [2.26, 2.46, 2.55], "surface Cu": [2.45, 2.54, 2.61]}, "height_over_the_clean_face's_outermost_heavy_atom_ang": 2.1, "binding_energy_eV": {"r²SCAN": 73.96, "RPBE": 73.89, "PBEsol": 73.85}, "shifts": [{"from": "free AlBr3's Al bonded to 3 Br", "eV": {"r²SCAN": -3.47, "RPBE": -3.47, "PBEsol": -3.28}, "initial-state_part_in_r²SCAN_eV": -0.71, "final-state_part_in_r²SCAN_eV": -2.76}], "in_r²SCAN": {"bader_charge_without_and_with_the_hole_e": [1.89, 1.21], "species'_gain_of_bader_electrons_with_the_hole": 1.25, "correction_for_the_hole's_images_already_included_eV": -0.01}}, {"line": "Br 3d5/2", "atom": "Br2", "which_is": "Br in AlBr3, bonded to Al, and to 3 Cu of the surface", "atoms_like_it_with_itself": 1, "bond_lengths_ang": {"Al": [2.55], "surface Cu": [2.7, 2.72, 2.77]}, "height_over_the_clean_face's_outermost_heavy_atom_ang": 2.3, "binding_energy_eV": {"r²SCAN": 69.02, "RPBE": 69.08, "PBEsol": 69.04}, "shifts": [{"from": "free AlBr3's Br bonded to Al", "eV": {"r²SCAN": -2.57, "RPBE": -2.67, "PBEsol": -2.48}, "initial-state_part_in_r²SCAN_eV": 0.47, "final-state_part_in_r²SCAN_eV": -3.04}], "in_r²SCAN": {"bader_charge_without_and_with_the_hole_e": [-0.6, -0.06], "species'_gain_of_bader_electrons_with_the_hole": 0.6, "correction_for_the_hole's_images_already_included_eV": -0.02}}, {"line": "Br 3d5/2", "atom": "Br3", "which_is": "Br in AlBr3, bonded to Al, and to 2 Cu of the surface", "atoms_like_it_with_itself": 1, "bond_lengths_ang": {"Al": [2.46], "surface Cu": [2.72, 2.86]}, "height_over_the_clean_face's_outermost_heavy_atom_ang": 2.4, "binding_energy_eV": {"r²SCAN": 69.0, "RPBE": 69.06, "PBEsol": 69.01}, "shifts": [{"from": "free AlBr3's Br bonded to Al", "eV": {"r²SCAN": -2.59, "RPBE": -2.69, "PBEsol": -2.51}, "initial-state_part_in_r²SCAN_eV": 0.35, "final-state_part_in_r²SCAN_eV": -2.94}], "in_r²SCAN": {"bader_charge_without_and_with_the_hole_e": [-0.64, -0.07], "species'_gain_of_bader_electrons_with_the_hole": 0.61, "correction_for_the_hole's_images_already_included_eV": -0.02}}, {"line": "Br 3d5/2", "atom": "Br4", "which_is": "Br in AlBr3, bonded to Al", "atoms_like_it_with_itself": 1, "bond_lengths_ang": {"Al": [2.26]}, "height_over_the_clean_face's_outermost_heavy_atom_ang": 3.8, "binding_energy_eV": {"r²SCAN": 68.99, "RPBE": 69.05, "PBEsol": 68.98}, "shifts": [{"from": "free AlBr3's Br bonded to Al", "eV": {"r²SCAN": -2.59, "RPBE": -2.69, "PBEsol": -2.54}, "initial-state_part_in_r²SCAN_eV": -0.58, "final-state_part_in_r²SCAN_eV": -2.01}], "in_r²SCAN": {"bader_charge_without_and_with_the_hole_e": [-0.76, -0.04], "species'_gain_of_bader_electrons_with_the_hole": 0.68, "correction_for_the_hole's_images_already_included_eV": -0.15}}, {"line": "Cu 2p3/2", "atom": "Cu5", "which_is": "surface Cu bonded to 9 Cu, and to Al and Br of the species", "atoms_like_it_with_itself": 1, "bond_lengths_ang": {"Cu": "2.45 to 2.58", "species Al": [2.45], "species Br": [2.72]}, "height_over_the_clean_face's_outermost_heavy_atom_ang": -0.1, "binding_energy_eV": {"r²SCAN": 933.01, "RPBE": 933.0, "PBEsol": 933.0}, "shifts": [{"from": "the substrate's own line", "eV": {"r²SCAN": 0.2, "RPBE": 0.19, "PBEsol": 0.19}, "initial-state_part_in_r²SCAN_eV": 0.14, "final-state_part_in_r²SCAN_eV": 0.06}], "in_r²SCAN": {"bader_charge_without_and_with_the_hole_e": [-0.16, 0.39], "correction_for_the_hole's_images_already_included_eV": 0.0}}, {"line": "Cu 2p3/2", "atom": "Cu6", "which_is": "surface Cu bonded to 9 Cu, and to Br of the species", "atoms_like_it_with_itself": 4, "bond_lengths_ang": {"Cu": "2.49 to 2.56", "species Br": [2.86]}, "height_over_the_clean_face's_outermost_heavy_atom_ang": 0.0, "binding_energy_eV": {"r²SCAN": 932.57, "RPBE": 932.57, "PBEsol": 932.56}, "shifts": [{"from": "the substrate's own line", "eV": {"r²SCAN": -0.23, "RPBE": -0.24, "PBEsol": -0.25}, "initial-state_part_in_r²SCAN_eV": -0.38, "final-state_part_in_r²SCAN_eV": 0.15}], "in_r²SCAN": {"bader_charge_without_and_with_the_hole_e": [0.05, 0.54], "correction_for_the_hole's_images_already_included_eV": 0.0}}, {"line": "Cu 2p3/2", "atom": "Cu7", "which_is": "surface Cu bonded to 9 Cu, and to Al of the species", "atoms_like_it_with_itself": 2, "bond_lengths_ang": {"Cu": "2.48 to 2.57", "species Al": [2.61]}, "height_over_the_clean_face's_outermost_heavy_atom_ang": 0.1, "binding_energy_eV": {"r²SCAN": 932.76, "RPBE": 932.77, "PBEsol": 932.76}, "shifts": [{"from": "the substrate's own line", "eV": {"r²SCAN": -0.04, "RPBE": -0.04, "PBEsol": -0.05}, "initial-state_part_in_r²SCAN_eV": -0.04, "final-state_part_in_r²SCAN_eV": 0.0}], "in_r²SCAN": {"bader_charge_without_and_with_the_hole_e": [-0.12, 0.4], "correction_for_the_hole's_images_already_included_eV": 0.0}}], "agreement_of_the_functionals": {"shifts_whose_sign_they_agree_on": 6, "shifts_whose_sign_they_disagree_on": 0, "other_shifts_within_0.1_eV_of_zero_in_one_or_more": 1, "their_mean_span": "0.11 eV, or 6% of the shifts' mean size"}, "clean_face's_top_atoms'_binding_energies_in_r²SCAN_eV": ["Cu bonded to 9 Cu, 0.0 Å deep: 932.48", "Cu bonded to 12 Cu, 2.0 Å deep: 932.77"], "structure": {"about": "In Å, with z along the outward normal. The atoms with lines are numbered, and the rest of the species and the slab's nearest atoms follow.", "cell_ang": [[10.07, 0.0, 0.0], [-5.035, 8.721, 0.0], [0.0, 0.0, 20.0]], "atoms": ["Al1 0.00 0.00 0.00", "Br2 2.29 1.10 0.24", "Br3 -1.27 2.07 0.38", "Br4 -0.23 -1.39 1.76", "Cu5 1.12 0.46 -2.13", "Cu6 -2.69 2.68 -2.03", "Cu7 -0.16 -1.67 -2.00", "Cu 2.38 1.22 -4.09", "Cu 1.12 -0.97 -4.11", "Cu -0.14 1.23 -4.10", "Cu -1.42 0.46 -2.06", "Cu -3.92 3.40 -4.08", "Cu -5.18 2.69 -2.07", "Cu -2.67 -1.69 -2.05", "Cu 2.36 -1.71 -2.07", "Cu -2.65 1.22 -4.08", "Cu -1.40 3.39 -4.08", "Cu -1.41 -3.86 -2.06", "Cu -3.94 0.48 -2.07", "Cu -3.94 4.86 -2.05", "Cu -0.17 2.70 -2.03", "Cu 3.64 0.49 -2.02", "Cu -0.15 -3.13 -4.07", "Cu -1.40 -0.97 -4.10", "Cu -1.41 4.88 -2.07", "Cu 2.37 2.69 -2.02", "Cu 3.63 -0.95 -4.07", "Cu 1.11 3.39 -4.06", "Cu -5.19 1.22 -4.08", "Cu -2.67 5.57 -4.10", "Cu -2.66 -3.14 -4.09"]}, "run_times": ["the ground state of a slab in VASP, in PBEsol and then RPBE and then r²SCAN (68 atoms): 1,251 s on 16 vCPUs (AMD EPYC).", "a core hole of a slab in VASP, in PBEsol and then RPBE and then r²SCAN, 7 runs (68 atoms): 1,048 to 2,637 s each on 16 vCPUs (AMD EPYC, Intel Xeon)."]}